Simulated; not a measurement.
{"formula": "BeSiAs2", "space_group": "I-42d", "property": "dielectric response", "method": {"name": "r²SCAN perturbation theory, at 0 K", "program": "dft", "known_error": "In our tests against measurements, in r²SCAN, electronic permittivities of main-group and closed-shell compounds were typically 4% too high (65 crystals), and static ones under 20 were 4% off (85, mostly measured at room temperature)."}, "notes": ["In our tests on crystals that have gaps under 1.5 eV and no Pb or Bi, the electronic permittivity was up to 40% off.", "The indices and the reflectance, at normal incidence, hold well below the gap and above the vibrations, and the polarisability is by Clausius and Mossotti's relation. A single permittivity is a mean over directions, and the single index and the reflectance follow from the mean electronic permittivity. The principal indices are listed lowest first, and the birefringence is their spread.", "Tensors have x along a and y in the plane of a and b, and a Born tensor is that of the atom at its site's listed position, with a row for each direction of the field.", "The listed frequencies are harmonic, at Γ and transverse, with each degenerate set given once. Stability away from Γ wasn't calculated.", "The static permittivity is for a cell that keeps its shape, so it leaves out any part from a piezoelectric strain.", "The remaining notes are on the crystal's structure and ground state.", "The gap in r²SCAN is typically 20 to 30% too narrow, by our tests."], "caution": "Some of these results are doubtful; see the notes after them.", "values": {"static_permittivity": 10.6, "electronic_permittivity": 9.64, "ionic_permittivity": 0.98, "refractive_index": 3.1, "principal_refractive_indices": [3.099, 3.099, 3.116], "birefringence": 0.017, "reflectance_below_the_gap": 0.263, "electronic_polarisability_Å3_per_formula_unit": 13.4, "static_permittivity_tensor": [[10.5, 0, 0], [0, 10.5, 0], [0, 0, 10.8]], "electronic_permittivity_tensor": [[9.61, 0, 0], [0, 9.61, 0], [0, 0, 9.71]], "born_charges_e": [{"site": "Be", "mean": 1.1, "tensor": [[1.12, 0.23, 0], [-0.23, 1.12, 0], [0, 0, 1.05]]}, {"site": "Si", "mean": 1.72, "tensor": [[1.66, -0.31, 0], [0.31, 1.66, 0], [0, 0, 1.86]]}, {"site": "As", "mean": -1.41, "tensor": [[-1.3, 0, 0], [0, -1.48, -0.15], [0, -0.29, -1.46]]}], "infrared_active_frequencies_cm-1": [129, 162, 172, 382, 389, 408, 490, 518, 530], "permittivity_that_each_adds": [0.0, 0.03, 0.08, 0.13, 0.01, 0.22, 0.07, 0.27, 0.16], "other_optical_frequencies_cm-1": [174, 205, 207, 236, 395, 555], "highest_polar_longitudinal_frequency_cm-1": 543}, "structure": {"cell": {"a": 5.334, "c": 10.645}, "sites": [["Be", "4a", 0, 0, 0], ["Si", "4b", 0, 0, 0.5], ["As", "8d", 0.2331, 0.25, 0.125]], "relaxed_in": "r²SCAN", "starting_structure": "a calculated one from the Materials Project"}, "ground_state": {"method": "r²SCAN", "program": "dft", "energy_above_hull_meV_per_atom": 0, "magnetic_order": "none"}, "notes_on_the_results": {"notes": ["The k-mesh may be coarse for the vibrations. It wasn't refined further, since a small error in their forces would change the static permittivity by under 4%.", "The least direct gap is only 1.34 eV in r²SCAN, whose gaps are usually too narrow, so the electronic permittivity and the figures that follow from it may be too large. In our tests r²SCAN's ε∞ was 7% above measurement in GaAs, but 29% in Cu₂O, whose band edge has d states.", "Of the 0.98 that the ions add to the mean permittivity, 0.27 comes from the vibration at 518 cm⁻¹ (kinetic energy 91% Be), 0.22 from that at 408 cm⁻¹ (82% Si and 15% As) and 0.16 from that at 530 cm⁻¹ (87% Be and 11% As). The lowest vibration that adds 0.1 or more is at 382 cm⁻¹ (71% Si and 26% As), and adds 0.13. The polar vibrations' mean frequency, weighted by what each adds and taken over inverse squares, is 372 cm⁻¹. That leaves out those under 172 cm⁻¹, which together add only 0.04.", "The lowest optical vibration's kinetic energy is 84% As and 12% Si, and the highest one's 89% Be."]}, "run_times": {"this_property": ["r²SCAN DFPT Γ-point phonons, permittivity and Born charges with their ground state (8 atoms, 147 k-points, 960-point k-mesh for the field's response in a reduced basis): 5.3 min on 16 vCPUs (Intel Xeon)."]}}